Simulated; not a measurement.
{"formula": "C4H6O2N2", "space_group": "P2_1/c", "property": "orbital make-up of the electronic states", "method": {"name": "r²SCAN+rVV10, with Löwdin's projections of the states", "program": "our DFT code", "known_error": "In our tests on 61 crystals, our DFT code and VASP agreed within 0.05 eV on a centre and 1 point on a share nine times in ten, but another choice of orbitals often changes a share by 10 to 60% of itself, and typically moves a centre by 0.1 eV, or by 0.3 for an early metal's d and 0.7 for a metal's p."}, "notes": ["Our DFT code projects the states on free atoms' orbitals, made orthogonal by Löwdin's method, and our own script averages over energy, so counts and shares are approximate.", "A shell's centre is the mean energy of the middle 80% of its filled states, over all its element's atoms, and its marks are the means around their 10% and 90% points. Its count includes its share of the bonds, so a formally empty shell has one too.", "What a shell has below the lowest energy that is counted, as in the 2s bands of N, O and F, is left out, so its count can be short.", "Energies are from the valence-band top, and states are counted down to −12 eV. A shell may have gaps between its marks, so its centre is a mean and needn't be a level. Weight in a distant band can pull a mark far out, and the centre too.", "The shares of the highest filled and the lowest empty state are means over any states that are degenerate with them. Those within 0.3 eV can differ, since a flatter band nearby can outweigh that state.", "The rest of the states lies in shells that aren't named, such as most elements' outer s, or in no orbital, as between the atoms.", "The remaining notes are on the crystal's structure and ground state.", "In a crystal of molecules, the gap in r²SCAN+rVV10 was typically 35 to 45% narrower than by G₀W₀ in our tests."], "values": {"filled_shells": {"C 2p": {"electrons_per_atom": 2.3, "centre_eV": -5.61, "lower_mark_eV": -8.5, "upper_mark_eV": -2.7}, "H 1s": {"electrons_per_atom": 0.6, "centre_eV": -5.62, "lower_mark_eV": -8.9, "upper_mark_eV": -1.6}, "O 2p": {"electrons_per_atom": 4.7, "centre_eV": -2.77, "lower_mark_eV": -6.6, "upper_mark_eV": -0.4}, "N 2p": {"electrons_per_atom": 3.7, "centre_eV": -5.03, "lower_mark_eV": -9.6, "upper_mark_eV": -0.5}}, "shares_within_0.3_eV_of_the_valence_band_top_percent": {"O 2p": 52, "N 2p": 31, "C 2p": 10, "H 1s": 4, "the rest": 2}, "shares_within_0.3_eV_of_the_conduction_band_bottom_percent": {"C 2p": 52, "O 2p": 19, "N 2p": 15, "H 1s": 4, "the rest": 9}, "shares_of_the_highest_filled_state_percent": {"O 2p": 65, "C 2p": 16, "N 2p": 15, "H 1s": 2, "the rest": 2}, "shares_of_the_lowest_empty_state_percent": {"C 2p": 55, "O 2p": 20, "N 2p": 13, "H 1s": 3, "the rest": 10}}, "structure": {"cell": {"a": 3.806, "b": 11.475, "c": 5.07, "beta": 94.91}, "sites": [["C", "4e", 0.0209, 0.1243, 0.4433], ["C", "4e", 0.2188, 0.0709, 0.6818], ["H", "4e", 0.1522, 0.6913, 0.9846], ["H", "4e", 0.2111, 0.17, 0.3305], ["H", "4e", 0.3266, 0.576, 0.3905], ["O", "4e", 0.409, 0.1347, 0.8327], ["N", "4e", 0.1849, 0.5428, 0.2245]], "relaxed_in": "r²SCAN+rVV10", "starting_structure": "a measured one from the Crystallography Open Database"}, "ground_state": {"method": "r²SCAN+rVV10", "program": "our DFT code", "energy_above_hull_meV_per_atom": 145, "magnetic_order": "none"}, "run_times": {"this_property": ["Our DFT code, r²SCAN+rVV10 single point with density of states (28 atoms, 105 k-points, 825-point k-mesh for the density of states): 21 s on 16 vCPUs (AMD EPYC)."]}}